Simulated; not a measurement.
{"formula": "Gd2Ru2O7", "space_group": "Fd-3m", "property": "Raman spectrum", "method": {"name": "harmonic modes at Γ, from force constants by displacements in r²SCAN", "program": "The DFT code, with our own scripts for the modes and their symmetries", "known_error": "In our tests on 11 magnets with a gap, ten of them with a U, half of 62 measured Raman lines were met within 1.2%, and nine in ten within 3.8%."}, "notes": ["Only a few kinds of bond are examined in naming a mode's motion, so it may also stretch others.", "The magnetic order has less symmetry than the atoms, and the modes are averaged over its domains, so any splitting that it causes is left out.", "Scattering by magnons is left out.", "The remaining notes are on the crystal's structure and ground state.", "r²SCAN can choose the wrong magnetic order, or give one to a crystal that really has none."], "caution": "The crystal's structure or ground state is in some doubt; see the notes after the results.", "structure": {"origin_choice": 2, "cell": {"a": 10.233}, "sites": [["Gd", "16c", 0, 0, 0], ["Ru", "16d", 0.5, 0.5, 0.5], ["O", "8a", 0.125, 0.125, 0.125], ["O", "48f", 0.416, 0.125, 0.125]], "relaxed_in": "r²SCAN", "starting_structure": "a calculated one from the Materials Project"}, "values": {"lines_allowed_by_symmetry": 6, "strongest_line_cm-1": null, "strongest_line_percent_of_area": null, "strongest_line_efficiency_1e-9_per_cm_per_sr": null, "total_efficiency_1e-9_per_cm_per_sr": null, "lines": [{"frequency_cm-1": 329, "symmetry": "T2g", "kinetic_energy_and_motion": "O 100%"}, {"frequency_cm-1": 358, "symmetry": "Eg", "kinetic_energy_and_motion": "O 100%"}, {"frequency_cm-1": 412, "symmetry": "T2g", "kinetic_energy_and_motion": "O 100%"}, {"frequency_cm-1": 509, "symmetry": "A1g", "kinetic_energy_and_motion": "O 100%"}, {"frequency_cm-1": 561, "symmetry": "T2g", "kinetic_energy_and_motion": "O 100%"}, {"frequency_cm-1": 678, "symmetry": "T2g", "kinetic_energy_and_motion": "O 100%; stretches Ru–O"}], "optical_modes_by_where_symmetry_allows_them": {"Raman": "A1g + Eg + 4T2g", "infrared": "7T1u", "neither Raman nor infrared": "3A2u + 3Eu + 2T1g + 4T2u"}}, "ground_state": {"method": "r²SCAN", "program": "dft", "energy_above_hull_meV_per_atom": 0, "magnetic_order": "antiferromagnetic", "kind_of_order_is_decided_in_this_method": false}, "notes_on_the_results": {"notes": ["The lines' areas aren't calculated. The DFT code gives a magnet's only in a GGA, and in PBEsol without a U this one has no gap, or almost none.", "A separate calculation of its harmonic spectrum, by frozen waves, found no imaginary mode at its own wavevectors.", "The remaining notes are on the crystal's structure and ground state.", "The magnetic order is undecided, since the states that were compared may fill their orbitals differently.", "In its magnetic order, a distortion shifts atoms by up to 0.02 Å, which is averaged out in the structure that is given.", "Without a U, the gap in r²SCAN of a compound with moments on an open d shell can be several times too narrow.", "The ground state leaves out spin–orbit coupling, which is strong on Ru, and can change or remove the moments, and with them the order and any gap."]}, "run_times": {"this_property": ["r²SCAN finite-difference Γ-point phonons with their ground state (44 atoms, 72 k-points, spin-polarised): 3.2 h on 16 vCPUs (Intel Xeon).", "PBEsol single point (44 atoms, 36 k-points, spin-polarised): 48 s on 4 vCPUs (AMD EPYC).", "Together these used 51 vCPU-hours."]}}